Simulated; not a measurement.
{"series": "Ta(CH3)3Cl2* + H* → Ta(CH3)2Cl2* + CH4*, on the clean faces of conductors", "what_changes": "the face", "about": "These values are gathered from the members' own records, and the series may have further members that aren't given here. A pair of members is compared in the methods that have both. The methods disagree on it if two put it in opposite orders, each by more than any stated margin, and it's otherwise too close to tell if one is within that margin. Signs are counted likewise. A percentage is null where the mean size is within the margin. Agreement between methods doesn't show that they're right.", "quantities": [{"quantity": "the reaction's energy, in eV", "methods_and_checks": ["Plane-wave PAW DFT. rev-vdW-DF2 made the structures and vibrations, from starts that learned potentials proposed, and r²SCAN+rVV10, optB88-vdW and RPBE are single points on those structures. optB88-vdW is close kin to rev-vdW-DF2, so their agreement shows little, and RPBE has no dispersion, so it binds large fragments too weakly. A star marks what is adsorbed. Each fragment is alone in its cell on a clean face, where a film that grows is crowded and rough. Energies are electronic, with no zero-point energy unless they say so. Against 9 binding energies of H, O and small molecules on Ru, Rh and Ir, derived from measurements, the mean absolute error was 0.33 eV (29% of the mean size) in rev-vdW-DF2, 0.49 (43%) in r²SCAN+rVV10, 0.33 (29%) in optB88-vdW and 0.29 (25%) in RPBE. In rev-vdW-DF2, all of them were too strong. RPBE's error is mostly that of NH₃ and two alkanes, which it binds too weakly or not at all. In rev-vdW-DF2, 7 differences between them of over 0.2 eV (0.61 on average) were 25% off, and 100% had the right sign. So rev-vdW-DF2 missed our pass mark (0.2 eV and 25%, with differences under 50% off and 85% right in sign). Trends between faces are barely tested. No measured case had a halogen, a precursor or a large ligand, or was on Mo or a compound. In all 26 whole reactions that were checked against tabulated enthalpies (of metal halides, carbonyls and RuO₄), all four methods put the way from the gaseous precursor to the film too far uphill, by a mean 1.6 to 1.9 eV a molecule (47% to 57% of the mean size). Their spread doesn't show this error, and how it's shared among the steps is unknown."], "members": [{"member": "Al₃Ta(110)", "note": "Ta(CH3)3Cl2* is taken as it lands from the gas, with no full bond from its Ta to the slab. A form with one may be much lower, and may be the one in which it lands on another face. ", "rev-vdW-DF2": -2.41, "r²SCAN+rVV10": -2.46, "optB88-vdW": -2.24, "RPBE": -1.84}, {"member": "TaSi₂(10-12)", "note": "Ta(CH3)2Cl2* moves an atom of the slab by 0.94 Å, so it doesn't simply lie on the face as that was cut.", "rev-vdW-DF2": -0.67, "r²SCAN+rVV10": -0.75, "optB88-vdW": -0.75, "RPBE": -1.39}, {"member": "ε-TaN(10-11)", "rev-vdW-DF2": -0.3, "r²SCAN+rVV10": -0.3, "optB88-vdW": -0.22, "RPBE": -0.28}]}, {"quantity": "the barrier, as the rise from the reactants to the highest of them, the top and the products, in eV"}]}